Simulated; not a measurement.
{"guest": "Hf", "face": "Ir(100)", "about": "Hf in place of Ir, from the face inwards. That bears on whether it gathers at the face of a growing film of Ir, or is buried in it. The real clean face rebuilds into a denser layer, for which this cell has no room.", "method": "Plane-wave PAW DFT in VASP 6.6.1, with its usual datasets at 450 eV. rev-vdW-DF2 made the structures, from the proposals of the learned potential PET-MAD. RPBE, BEEF-vdW and r²SCAN+rVV10 are single points on those, with all lengths scaled to each one's own lattice. The face is an ideal one, in a small cell with no other defect, and energies are electronic unless they say otherwise. The slab is Ir48, 9.6 Å thick with its lowest 16 atoms held, in a cell of 0.60 nm² by 23.2 Å. Its k-mesh is 3×3 for structures and 5×5 for energies, which are extrapolated from a Gaussian smearing of 0.2 eV, and have a dipole correction. The slab's runs have no spin, and each state was tested for a magnet from one start in rev-vdW-DF2. Against rev-vdW-DF2's, lengths are +0.7% in RPBE, +0.6% in BEEF-vdW, -0.4% in r²SCAN+rVV10. The guest is counted from solid Hf, and the atom that it replaces from solid Ir.", "search": "One Ir atom was replaced in each of 3 of its planes. At each site, PET-MAD relaxed 32 starts up to 1.5 Å off the site, and DFT the lowest one or two that stayed within 2.4 Å of it and left the other atoms on theirs. Any structure in which whole planes of the film had slid was set aside, even if lower, since these values are for the unfaulted film. The guest may be lower between the atoms, on top of the face, or where a neighbour has filled the site, none of which is sought here, and nor is any barrier.", "known_errors": ["Our check against measurements, mostly quoted ones, had only lone atoms in pure metals, with no halogen and only two on a lattice site. It added the interstitials' zero-point energies. For the deepest H's energy against the enthalpy of solution in the bulk, in 14 cases (H), rev-vdW-DF2 was off by a mean 0.11 eV (24% of their mean size), and by 21% in the changes between them, which met our mark. The first figure is 42% in RPBE, 52% in BEEF-vdW and 23% in r²SCAN+rVV10. For the face's state against the deepest, beside the enthalpy of segregation, in 15 cases (C, S, Si and H), rev-vdW-DF2 was off by a mean 0.29 eV (23% of their mean size), and by 56% in the changes between them, which missed our mark. The first figure is 25% in RPBE, 25% in BEEF-vdW and 30% in r²SCAN+rVV10. Those on a lattice site were off by 0.70 eV (50%) and 0.75 eV (79%), against measurements that we had marked beforehand as weak.", "In random samples, the differences between a case's states and tops moved by a mean 0.01 eV (1% of their mean size) and at most 0.10 eV, in 174 cases, with two more k-points each way in rev-vdW-DF2. Lone atoms' formation energies then moved by a mean 0.01 eV (1% of their mean size) and at most 0.14 eV, in 171 cases. The Bader charges' grid wasn't tested.", "Our DFT code, a second code with its own datasets, differed on the energies between states and tops by a mean 0.02 eV (1% of their mean size) and at most 0.14 eV, in 122 cases, and in r²SCAN+rVV10 by a mean 0.02 eV (1% of their mean size) and at most 0.15 eV, in 122 cases. It didn't repeat the formation energies.", "On lattice sites, a larger slab moved those differences in rev-vdW-DF2 by a mean 0.11 eV (13% of their mean size) and at most 0.53 eV, in 18 cases, and the formation energies by a mean 0.09 eV (5% of their mean size) and at most 0.59 eV, in 20 cases.", "Between the atoms, a larger slab moved those differences in rev-vdW-DF2 by a mean 0.08 eV (4% of their mean size) and at most 0.37 eV, in 9 cases, and the formation energies by a mean 0.05 eV (4% of their mean size) and at most 0.20 eV, in 9 cases.", "With three times the starts, on the same potential, 1 of 119 states and 1 of 15 tops were new or over 0.05 eV lower."], "sites": [{"site_under_the_outermost_atoms_Å": 0.0, "the_guest_lies": "in the site", "formation_energy_eV": {"rev-vdW-DF2": -2.8, "RPBE": -2.6, "BEEF-vdW": -2.6, "r²SCAN+rVV10": -2.99, "range": "0.39 eV, 14% of their mean size", "signs": "agree"}, "energy_over_that_at_3.8_Å_eV": {"rev-vdW-DF2": -0.56, "RPBE": -0.47, "BEEF-vdW": -0.39, "r²SCAN+rVV10": -0.57, "range": "0.18 eV, 36% of their mean size", "signs": "agree"}, "in_rev-vdW-DF2": {"move_off_the_site_Å": 0.31, "height_over_the_clean_face's_outermost_atoms_Å": 0.31, "nearest_neighbours_Å": {"Ir": [2.8, 2.8, 2.8, 2.8, 2.83, 2.83, 2.83, 2.83]}, "bader_charge_e": 1.58, "largest_move_of_a_film_atom_Å": 0.05, "it_and_its_neighbours_Å": "Hf 0.00 0.00 0.31; Ir -1.97 1.97 0.00; Ir -1.97 -1.97 0.01; Ir 1.97 -1.97 0.01; Ir 1.97 1.97 0.01; Ir 0.00 -1.91 -1.78; Ir -1.91 0.00 -1.78; Ir 1.91 0.00 -1.78; Ir 0.00 1.91 -1.78"}}, {"site_under_the_outermost_atoms_Å": 1.8, "the_guest_lies": "in the site", "formation_energy_eV": {"rev-vdW-DF2": -2.68, "RPBE": -2.57, "BEEF-vdW": -2.67, "r²SCAN+rVV10": -2.92, "range": "0.35 eV, 13% of their mean size", "signs": "agree"}, "energy_over_that_at_3.8_Å_eV": {"rev-vdW-DF2": -0.44, "RPBE": -0.44, "BEEF-vdW": -0.46, "r²SCAN+rVV10": -0.49, "range": "0.05 eV, 11% of their mean size", "signs": "agree"}, "in_rev-vdW-DF2": {"move_off_the_site_Å": 0.06, "height_over_the_clean_face's_outermost_atoms_Å": -1.76, "nearest_neighbours_Å": {"Ir": [2.66, 2.66, 2.66, 2.67, 2.75, 2.75, 2.75, 2.75, 2.79, 2.79, 2.79, 2.79]}, "bader_charge_e": 1.65, "largest_move_of_a_film_atom_Å": 0.06, "it_and_its_neighbours_Å": "Hf 0.00 0.00 -1.76; Ir -1.94 0.00 0.06; Ir 0.00 -1.94 0.06; Ir 1.94 0.00 0.06; Ir 0.00 1.94 0.06; Ir 1.95 1.95 -1.81; Ir -1.95 1.95 -1.81; Ir 1.95 -1.95 -1.81; Ir -1.95 -1.95 -1.81; Ir -1.94 0.00 -3.77; Ir 0.00 1.94 -3.77; Ir 1.94 0.00 -3.77; Ir 0.00 -1.94 -3.77"}}, {"site_under_the_outermost_atoms_Å": 3.8, "the_guest_lies": "in the site", "formation_energy_eV": {"rev-vdW-DF2": -2.24, "RPBE": -2.13, "BEEF-vdW": -2.21, "r²SCAN+rVV10": -2.43, "range": "0.30 eV, 13% of their mean size", "signs": "agree"}, "in_rev-vdW-DF2": {"move_off_the_site_Å": 0.01, "height_over_the_clean_face's_outermost_atoms_Å": -3.76, "nearest_neighbours_Å": {"Ir": [2.74, 2.74, 2.74, 2.74, 2.76, 2.76, 2.76, 2.76, 2.77, 2.77, 2.77, 2.77]}, "bader_charge_e": 1.62, "largest_move_of_a_film_atom_Å": 0.08, "it_and_its_neighbours_Å": "Hf 0.00 0.00 -3.76; Ir 0.00 -1.94 -5.69; Ir 1.94 0.00 -5.69; Ir -1.94 0.00 -5.69; Ir 0.00 1.94 -5.69; Ir 1.95 1.95 -3.74; Ir -1.95 -1.95 -3.74; Ir -1.95 1.95 -3.74; Ir 1.95 -1.95 -3.74; Ir 1.92 0.00 -1.77; Ir 0.00 1.92 -1.77; Ir -1.93 0.00 -1.77; Ir 0.00 -1.93 -1.77"}}], "run_times": ["rev-vdW-DF2 single points on a crystal at several volumes in VASP, 2 runs (1 to 2 atoms): 280 to 359 s each on 16 vCPUs (AMD EPYC, Intel Xeon).", "RPBE single points on a crystal at several volumes in VASP, 2 runs (1 to 2 atoms): 35 to 37 s each on 16 vCPUs (AMD EPYC).", "BEEF-vdW single points on a crystal at several volumes in VASP, 2 runs (1 to 2 atoms): 226 to 448 s each on 16 vCPUs (AMD EPYC, Intel Xeon).", "r²SCAN+rVV10 single points on a crystal at several volumes in VASP, 2 runs (1 to 2 atoms): 80 to 334 s each on 16 vCPUs (AMD EPYC, Intel Xeon).", "a search with the learned potential PET-MAD, 4 runs (48 atoms): 36 to 50 s each on 16 vCPUs (AMD EPYC, Intel Xeon).", "rev-vdW-DF2 relaxation of a slab in VASP, with the learned potential PET-MAD choosing the steps, 5 runs (48 atoms): 438 to 837 s each on 16 vCPUs (AMD EPYC, Intel Xeon).", "rev-vdW-DF2 single point on a slab in VASP, with Bader's charges by critic2, 4 runs (48 atoms): 437 to 742 s each on 16 vCPUs (AMD EPYC, Intel Xeon).", "RPBE, BEEF-vdW and r²SCAN+rVV10 single points on a slab in VASP, 4 runs (48 atoms): 2,249 to 3,602 s each on 16 vCPUs (AMD EPYC, Intel Xeon).", "rev-vdW-DF2 test for spin in VASP, 4 runs (48 atoms): 972 to 7,790 s each on 16 vCPUs (AMD EPYC)."]}